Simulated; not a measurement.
{"material": "A free film of rutile (P4₂/mnm) SnO2 with (110) faces, 6 layers of cations thick, in a 2×1 cell, at its crystal's own lattice, bare, doped with 1 × (2 Ga for Sn and 1 O vacancy) in the cell", "series": ["A free film of rutile (P4₂/mnm) SnO2 with (110) faces, 6 layers of cations thick, in a 2×1 cell, at its crystal's own lattice, bare, doped with 1 × (a dopant's neutral group) in the cell. What changes is the dopant.", "A free film of a compound in the phase rutile (P4₂/mnm) with (110) faces, 6 layers of cations thick, in a 2×1 cell, at its crystal's own lattice, bare, doped with 1 × (2 Ga for the host's cation and 1 O vacancy) in the cell. What changes is the compound."], "method": "Plane-wave PAW DFT in VASP 6.6.1, with static nuclei and a 600 eV cutoff, on a neutral periodic film of Sn22Ga2O47 with 14 Å of vacuum and a dipole correction. It was cut from the crystal's r²SCAN+rVV10 structure (indexed on a cell of 4.748, 4.748 and 3.201 Å at 90.0°, 90.0° and 90.0°), with a face of 6.401 × 6.715 Å at 90.0°. Energies are on a 2×2 k-mesh that is shifted off Γ. Levels are on a 3×4 one with Γ, which can miss a band's edge, and so are HSE06's energies, as differences from r²SCAN+rVV10's. One-shot HSE06 is HSE06's energy and levels on r²SCAN+rVV10's orbitals, without self-consistency. There is no vibrational energy, substrate or electrode. The cell has 24 cation sites, 4 in each layer, so the dopants aren't dilute. At each depth the learned potential PET-MAD, with an electrostatic term of ours, searched their sites and surroundings, from the undoped film's r²SCAN+rVV10 structure. The dopants stay in the named layers of cations, or for an anion beside them, and anything that only balances their charge may lie about a layer further. The middle is only 2 layers under a face's, so it isn't the bulk. It is both central layers, which dopants may share, so the sign of the vacuum's step there can depend on which the search took. r²SCAN+rVV10 relaxed the lowest few, with every atom free and steps from PET-MAD, and the other functionals' values are single points on the lowest that keeps the phase, or failing that the lowest. For the solution energy the undoped film takes up 2 cations of β-Ga2O3 and gives off 2 cations of rutile SnO2. By our own mark, a doped film keeps its phase if the bonds of the half of its cations that lie furthest from the dopants are, as vectors, within 0.16 Å of the undoped film's on average.", "known_errors": ["r²SCAN+rVV10's segregation energies, against 4 estimated from annealed surfaces (Y in ZrO2 and Al2O3, Ca in MgO and Mg in Al2O3): 143% off on average (our mark is 50%), and 3 are too large in size; 4 of 4 have the right sign. This missed our marks. Their trends across dopants, and the solution energies, are unchecked.", "The crystals' ionisation energies in HSE06, one-shot or self-consistent, against 9 from photoemission on oxides and GaN: 7% off on average (our mark is 10%), and 3 are too large in size; the changes between them are 71% off (mark 50%), and 24 of 27 go the right way. This missed our marks.", "A search with twice the effort, from another seed, found a lower form, by over 0.05 eV a cell, in 3 of 35 of the dopants' depths that keep their phase. The largest gain was 1.05 eV a cell, or 70% of their mean solution energy.", "In PBEsol, Quantum ESPRESSO's energies for each area differ from VASP's by 1.1% on average, in 82 of our bare films.", "On average over the 16 of our bare SnO2 films that had both, one-shot HSE06 differs from self-consistent HSE06 by 1.1% in the energy for each area, +0.05 eV (+0.6%) in the ionisation energy and +0.01 eV (+0.5%) in the gap.", "A dopant's own empty level may be further off. One-shot gaps are wider than self-consistent ones by 10% in TiO2, 32% in CeO2, and within 5% of them in our other compounds that had both.", "A doped film often has several nearly tied forms, and which is lowest can change the vacuum's step by 1 eV, or as much as its whole size."], "thickness_at_the_crystal's_density_nm": 2.01, "segregation_energy_eV_per_Ga": {"about": "The film's energy with the dopants there, over that with them in its middle.", "in the top layer": {"r²SCAN+rVV10": -0.592, "r²SCAN": -0.578, "PBEsol": -0.506, "LDA": -0.484, "one-shot HSE06": -0.61, "methods_agree_on_the_sign": "yes"}, "in the second layer": {"r²SCAN+rVV10": 0.035, "r²SCAN": 0.039, "PBEsol": 0.044, "LDA": 0.048, "one-shot HSE06": 0.044, "methods_agree_on_the_sign": "yes"}}, "about_the_edges": "Against the vacuum beside each face. The film's own edges are its last filled and first empty levels, wherever in the film they lie.", "the_undoped_film's_own_edges_eV": {"r²SCAN+rVV10": {"top": {"ionisation_energy": 7.78, "electron_affinity": 6.42}, "bottom": {"ionisation_energy": 7.77, "electron_affinity": 6.42}, "gap": 1.35}, "one-shot HSE06": {"top": {"ionisation_energy": 8.64, "electron_affinity": 6.25}, "bottom": {"ionisation_energy": 8.64, "electron_affinity": 6.25}, "gap": 2.39}}, "about_the_sites": "Coordinations are Hoppe's effective ones, with their weighted bond lengths, and charges are Bader's. A vacancy's place is the undoped film's O site that is left over when the others are paired with the doped film's anions. Those often move so that two or more sites share the vacancy, and another of them, a few Å away, could then as well have been given.", "with_the_dopants": {"in the top layer": {"search": "PET-MAD relaxed 797 starts, of which 0 left the phase, and r²SCAN+rVV10 relaxed 3. Of PET-MAD's starts, 1 came from the forms that like dopants or hosts take. The others ended +0.05 and +0.19 eV from this one.", "r²SCAN+rVV10_change_in_the_bonds_far_from_them_A": 0.01, "that_change_in_each_layer_from_the_top_A": [0.52, 0.03, 0.01, 0.01, 0.0, 0.0], "solution_energy_eV_per_Ga": {"r²SCAN+rVV10": 0.325, "r²SCAN": 0.279, "PBEsol": 0.269, "LDA": 0.385, "one-shot HSE06": 0.237, "methods_agree_on_the_sign": "yes"}, "change_from_the_undoped_film_in_the_top's_vacuum_over_the_bottom's_eV": {"r²SCAN+rVV10": 0.08, "r²SCAN": 0.09, "PBEsol": 0.1, "LDA": 0.09}, "the_film's_own_edges_eV": {"r²SCAN+rVV10": {"top": {"ionisation_energy": 7.85, "electron_affinity": 6.5}, "bottom": {"ionisation_energy": 7.76, "electron_affinity": 6.41}, "gap": 1.35}, "one-shot HSE06": {"top": {"ionisation_energy": 8.72, "electron_affinity": 6.31}, "bottom": {"ionisation_energy": 8.63, "electron_affinity": 6.22}, "gap": 2.41}}, "r²SCAN+rVV10_sites": [{"what": "Ga", "depth_under_the_top_layer_A": 0.22, "coordination": 3.9, "bond_A": 1.895, "bader_charge_e": 1.9}, {"what": "Ga", "depth_under_the_top_layer_A": 0.22, "distances_to_those_before_A": [2.81], "coordination": 3.9, "bond_A": 1.895, "bader_charge_e": 1.9}, {"what": "O vacancy", "depth_under_the_top_layer_A": -0.17, "distances_to_those_before_A": [2.36, 2.36]}]}, "in the second layer": {"search": "PET-MAD relaxed 797 starts, of which 0 left the phase, and r²SCAN+rVV10 relaxed 1. Of PET-MAD's starts, 1 came from the forms that like dopants or hosts take.", "r²SCAN+rVV10_change_in_the_bonds_far_from_them_A": 0.01, "that_change_in_each_layer_from_the_top_A": [0.11, 0.51, 0.05, 0.01, 0.0, 0.01], "solution_energy_eV_per_Ga": {"r²SCAN+rVV10": 0.952, "r²SCAN": 0.896, "PBEsol": 0.819, "LDA": 0.916, "one-shot HSE06": 0.891, "methods_agree_on_the_sign": "yes"}, "change_from_the_undoped_film_in_the_top's_vacuum_over_the_bottom's_eV": {"r²SCAN+rVV10": 0.0, "r²SCAN": 0.01, "PBEsol": 0.01, "LDA": 0.01}, "the_film's_own_edges_eV": {"r²SCAN+rVV10": {"top": {"ionisation_energy": 7.77, "electron_affinity": 6.48}, "bottom": {"ionisation_energy": 7.77, "electron_affinity": 6.48}, "gap": 1.29}, "one-shot HSE06": {"top": {"ionisation_energy": 8.64, "electron_affinity": 6.3}, "bottom": {"ionisation_energy": 8.64, "electron_affinity": 6.3}, "gap": 2.34}}, "r²SCAN+rVV10_sites": [{"what": "Ga", "depth_under_the_top_layer_A": 3.19, "coordination": 4.9, "bond_A": 1.944, "bader_charge_e": 1.96}, {"what": "Ga", "depth_under_the_top_layer_A": 3.41, "distances_to_those_before_A": [3.31], "coordination": 4.9, "bond_A": 1.948, "bader_charge_e": 1.96}, {"what": "O vacancy", "depth_under_the_top_layer_A": 3.24, "distances_to_those_before_A": [2.31, 2.35]}]}, "in the middle": {"search": "PET-MAD relaxed 798 starts, of which 0 left the phase, and r²SCAN+rVV10 relaxed 2. Of PET-MAD's starts, 2 came from the forms that like dopants or hosts take. The others ended +0.25 eV from this one.", "r²SCAN+rVV10_change_in_the_bonds_far_from_them_A": 0.03, "that_change_in_each_layer_from_the_top_A": [0.05, 0.07, 0.52, 0.06, 0.02, 0.02], "solution_energy_eV_per_Ga": {"r²SCAN+rVV10": 0.917, "r²SCAN": 0.857, "PBEsol": 0.775, "LDA": 0.869, "one-shot HSE06": 0.847, "methods_agree_on_the_sign": "yes"}, "change_from_the_undoped_film_in_the_top's_vacuum_over_the_bottom's_eV": {"r²SCAN+rVV10": 0.05, "r²SCAN": 0.05, "PBEsol": 0.05, "LDA": 0.05}, "the_film's_own_edges_eV": {"r²SCAN+rVV10": {"top": {"ionisation_energy": 7.77, "electron_affinity": 6.52}, "bottom": {"ionisation_energy": 7.72, "electron_affinity": 6.47}, "gap": 1.25}, "one-shot HSE06": {"top": {"ionisation_energy": 8.64, "electron_affinity": 6.34}, "bottom": {"ionisation_energy": 8.58, "electron_affinity": 6.28}, "gap": 2.3}}, "r²SCAN+rVV10_sites": [{"what": "Ga", "depth_under_the_top_layer_A": 6.73, "coordination": 5.0, "bond_A": 1.934, "bader_charge_e": 1.97}, {"what": "Ga", "depth_under_the_top_layer_A": 6.73, "distances_to_those_before_A": [2.83], "coordination": 5.0, "bond_A": 1.934, "bader_charge_e": 1.97}, {"what": "O vacancy", "depth_under_the_top_layer_A": 6.66, "distances_to_those_before_A": [2.34, 2.34]}]}}, "r²SCAN+rVV10_structure_with_the_dopants_in_the_top_layer": {"cell_A": [[6.401, 0.0, 0.0], [0.0, 6.715, 0.0], [0.0, 0.0, 33.5]], "fractional_positions": {"O": "0.9949 0.0262 0.7905; 0.5142 0.0261 0.7905; 0.7545 0.6314 0.7564; 0.2545 0.3480 0.7539; 0.2545 0.7199 0.7529; 0.9962 0.0018 0.7140; 0.5131 0.0017 0.7140; 0.5061 0.4978 0.6895; 0.0034 0.4979 0.6895; 0.2548 0.1937 0.6524; 0.2548 0.8035 0.6523; 0.7548 0.8033 0.6518; 0.7548 0.1951 0.6507; 0.5044 0.4993 0.6115; 0.0053 0.4993 0.6115; 0.5043 0.9985 0.5915; 0.0055 0.9985 0.5915; 0.7550 0.6934 0.5511; 0.7550 0.3051 0.5511; 0.2550 0.3050 0.5510; 0.2550 0.6933 0.5509; 0.0047 0.9995 0.5137; 0.5053 0.9995 0.5137; 0.0050 0.4997 0.4889; 0.5051 0.4997 0.4889; 0.2551 0.1938 0.4516; 0.2550 0.8059 0.4516; 0.7551 0.1938 0.4516; 0.7550 0.8059 0.4516; 0.0051 0.4999 0.4107; 0.5050 0.4999 0.4107; 0.0052 0.0000 0.3915; 0.5051 0.0000 0.3915; 0.7552 0.6962 0.3507; 0.2552 0.6962 0.3507; 0.7551 0.3038 0.3507; 0.2551 0.3038 0.3507; 0.0051 0.9998 0.3139; 0.5052 0.9998 0.3139; 0.0052 0.5002 0.2878; 0.5052 0.5002 0.2878; 0.2552 0.1854 0.2467; 0.7552 0.1854 0.2467; 0.2552 0.8141 0.2465; 0.7552 0.8141 0.2465; 0.0052 0.4989 0.2095; 0.5052 0.4989 0.2095", "Sn": "0.2545 0.0343 0.7566; 0.7546 0.9569 0.7564; 0.0041 0.9993 0.6533; 0.5055 0.9993 0.6533; 0.7548 0.4990 0.6499; 0.2548 0.4983 0.6499; 0.7550 0.9993 0.5529; 0.2550 0.9991 0.5527; 0.0050 0.4992 0.5500; 0.5050 0.4992 0.5500; 0.0050 0.9998 0.4528; 0.5051 0.9998 0.4528; 0.2551 0.4999 0.4496; 0.7551 0.4998 0.4495; 0.7551 0.0000 0.3536; 0.2551 0.0000 0.3536; 0.0051 0.5001 0.3483; 0.5051 0.5001 0.3483; 0.0052 0.9997 0.2546; 0.5052 0.9997 0.2546; 0.2552 0.4997 0.2444; 0.7552 0.4997 0.2444", "Ga": "0.4736 0.5411 0.7436; 0.0354 0.5412 0.7435"}}, "run_times": ["a crystal's r²SCAN+rVV10 relaxation in VASP, with steps from PET-MAD, 2 runs (6 to 10 atoms): 398 to 543 s each on 16 vCPUs (AMD EPYC).", "a search of the faces with the learned potential PET-MAD, 4 runs (36 to 72 atoms): 105 to 244 s each on 16 vCPUs (Intel Xeon).", "a film's r²SCAN+rVV10 relaxation in VASP, with steps from PET-MAD (36 atoms): 1,744 s on 16 vCPUs (AMD EPYC).", "a film's r²SCAN+rVV10 relaxation in VASP, with steps from PET-MAD, 10 runs (71 to 72 atoms): 1,172 to 2,967 s each on 32 vCPUs (AMD EPYC, Intel Xeon).", "a search of the dopants' sites with the learned potential PET-MAD, 12 runs (71 atoms): 170 to 347 s each on 32 vCPUs (AMD EPYC, Intel Xeon).", "a search of the dopants' sites with the learned potential PET-MAD, 3 runs (71 atoms): 20 to 52 s each on 8 vCPUs (AMD EPYC).", "a film's single points in VASP, in r²SCAN+rVV10, r²SCAN, PBEsol and the LDA, with Bader's charges by critic2, 4 runs (71 to 72 atoms): 2,331 to 6,008 s each on 32 vCPUs (AMD EPYC, Intel Xeon).", "a film's one-shot HSE06 single point in VASP, after one in r²SCAN+rVV10, 4 runs (71 to 72 atoms): 4,168 to 6,542 s each on 32 vCPUs (AMD EPYC, Intel Xeon).", "a crystal's single points in VASP, in r²SCAN+rVV10, r²SCAN, PBEsol and the LDA, with Bader's charges by critic2 (12 atoms): 449 s on 8 vCPUs (AMD EPYC).", "a crystal's one-shot HSE06 single point in VASP, after one in r²SCAN+rVV10, 3 runs (6 to 12 atoms): 343 to 900 s each on 16 vCPUs (AMD EPYC, Intel Xeon).", "a crystal's single points in VASP, in r²SCAN+rVV10, r²SCAN, PBEsol and the LDA, with Bader's charges by critic2, 2 runs (6 to 10 atoms): 265 to 446 s each on 16 vCPUs (AMD EPYC, Intel Xeon)."]}